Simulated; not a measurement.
{"formula": "Cs3Sb", "space_group": "Fm-3m", "property": "large polarons", "method": {"name": "r²SCAN+rVV10, by Fröhlich's model and Feynman's solution of it, from the band masses, the Born charges and the vibrations at Γ, with the response to a field in r²SCAN", "program": "dft", "known_error": "In our tests on six simple semiconductors and halides, the electrons' coupling lay within 20% of the value that follows from measurements in five (listed by Devreese, arXiv:cond-mat/0004497) and was half of it in CuCl (whose measured phonon we took from memory), and holes, edges of d or f bands and compounds of Pb, Bi or Po weren't tested."}, "notes": ["Spin–orbit coupling is left out. Where an edge is made of the levels of Sb, other than s levels, it can change that carrier's mass severalfold, and the other values change with the mass.", "Masses are in electron masses, at the polar phonons' energy from each band edge, and α is the Fröhlich coupling. The model leaves out short-range forces, which can trap a carrier whatever its α.", "The remaining notes are on the crystal's structure and ground state.", "The gap in r²SCAN+rVV10 is typically 20 to 30% too narrow, by our tests.", "With spin–orbit coupling a gap in r²SCAN+rVV10 is usually too narrow, so it needn't be nearer the real one than the gap without."], "caution": "Some of these results are doubtful; see the notes after them.", "structure": {"cell": {"a": 9.084}, "sites": [["Cs", "4a", 0, 0, 0], ["Cs", "8c", 0.25, 0.25, 0.25], ["Sb", "4b", 0.5, 0.5, 0.5]], "relaxed_in": "r²SCAN+rVV10", "starting_structure": "a calculated one from the Materials Project"}, "values": {"electron_frohlich_coupling": null, "electron_polaron_binding_meV": null, "electron_polaron_mass_m_e": null, "hole_frohlich_coupling": null, "hole_polaron_binding_meV": null, "hole_polaron_mass_m_e": null, "mean_longitudinal_polar_phonon_meV": null}, "ground_state": {"method": "r²SCAN+rVV10", "program": "dft", "energy_above_hull_meV_per_atom": 5, "magnetic_order": "none"}, "notes_on_the_results": {"notes": ["A polar vibration is so soft that the coupling depends on small errors in the forces. The lowest polar one lies at 46 cm⁻¹, and its kinetic energy is 68% Cs and 32% Sb. Adding (2.5 meV)² to the square of each vibration's energy changes the coupling by more than our limit of 8%.", "ε∞ is 6.63 and ε₀ is 16.1, and 1/ε∞ − 1/ε₀, as a mean over directions, is 0.0888. The longitudinal polar modes that screen most lie between 7 and 12 meV. Of all this, only ε∞ counts as a value.", "Electrons, at Γ: the conductivity mass is 0.48, and α uses ⟨√m⟩² = 0.47, over 2 bands. Summed over the polar modes, α is 2.25, and with a mean phonon of 10 meV the length √(ħ/2mω) is 28.3 Å. The polaron is bound by 23.4 meV, and its mass is 0.75. The bands' mixing, which is left out, would make the polaron heavier. By direction and band, the masses run from about 0.27 to 1.0 or more, so one mass stands for them only roughly. Another valley at X, 0.14 eV further from the gap, is left out. None of these numbers for the electrons counts as a value, since they rest on that soft vibration.", "Holes, at X: the conductivity mass is 0.81, and α uses ⟨√m⟩² = 0.83, over 2 bands. Summed over the polar modes, α is 2.99, and with a mean phonon of 10 meV the length √(ħ/2mω) is 21.3 Å. The polaron is bound by 31.5 meV, and its mass is 1.6. The bands' mixing, which is left out, would make the polaron heavier. By direction and band, the masses run from about 0.50 to 1.5 or more, so one mass stands for them only roughly. None of these numbers for the holes counts as a value, since they rest on that soft vibration.", "With so narrow a calculated gap, ε∞ and a light band's mass can be far off, and the polarons' values with them.", "The remaining notes are on the crystal's structure and ground state.", "The crystal lies 5 meV per atom above another structure of this formula, one from our own calculations in space group Pmmn."]}, "run_times": {"this_property": ["r²SCAN+rVV10 finite-difference Γ-point phonons with their ground state (4 atoms, 5×5×5 k-mesh): 43 s on 4 vCPUs (Intel Xeon).", "r²SCAN DFPT permittivity and Born charges with their ground state (4 atoms, 5×5×5 k-mesh, further k-points of its own for the field's response): 17 s on 4 vCPUs (AMD EPYC).", "r²SCAN+rVV10 single point with band energies, 5 runs (4 atoms, 4×4×4 k-mesh): from 7 s (bands at 1 k-point) to 12 s (bands at 56 k-points) on 4 vCPUs (Intel Xeon), summing to 45 s.", "Together these used 7.0 vCPU-minutes."]}}